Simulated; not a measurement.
{"formula": "YCrO3", "space_group": "Pnma", "property": "Raman spectrum", "method": {"name": "harmonic modes at Γ, from force constants by displacements in r²SCAN+U, and Raman tensors by perturbation theory in PBEsol, with Placzek's formula for a powder's areas at 532 nm and 300 K, off resonance", "program": "The DFT code, with our own scripts for the modes, their symmetries and their areas", "known_error": "In our tests on 11 magnets with a gap, ten of them with a U, half of 62 measured Raman lines were met within 1.2%, and nine in ten within 3.8%."}, "notes": ["Strongest means of largest area. Widths aren't calculated, and a narrow line may stand taller.", "At third order the DFT code takes a magnet only in a GGA without a U, whose gap is usually far too narrow, and the response may then be several times too large. So the lines' areas, the permittivity and any longitudinal frequency are unsettled, and nothing that rests on them counts as a value.", "Only a few kinds of bond are examined in naming a mode's motion, so it may also stretch others.", "Scattering by magnons is left out.", "The remaining notes are on the crystal's structure and ground state.", "In our tests on oxides, the gap in r²SCAN with a U missed measured ones by 0.5 eV on average, and was about as often too wide as too narrow.", "r²SCAN+U can choose the wrong magnetic order, or give one to a crystal that really has none."], "caution": "Some of these results are doubtful; see the notes after them.", "values": {"lines_allowed_by_symmetry": 24, "strongest_line_cm-1": null, "strongest_line_percent_of_area": null, "strongest_line_efficiency_1e-9_per_cm_per_sr": null, "total_efficiency_1e-9_per_cm_per_sr": null, "lines": [{"frequency_cm-1": 146, "symmetry": "B2g", "area_percent_of_strongest": null, "kinetic_energy_and_motion": "Y 95%"}, {"frequency_cm-1": 150, "symmetry": "Ag", "area_percent_of_strongest": null, "kinetic_energy_and_motion": "Y 94%"}, {"frequency_cm-1": 169, "symmetry": "B3g", "area_percent_of_strongest": null, "kinetic_energy_and_motion": "Y 92%"}, {"frequency_cm-1": 180, "symmetry": "Ag", "area_percent_of_strongest": null, "kinetic_energy_and_motion": "Y 77%, O 23%"}, {"frequency_cm-1": 185, "symmetry": "B1g", "area_percent_of_strongest": null, "kinetic_energy_and_motion": "Y 64%, O 36%"}, {"frequency_cm-1": 218, "symmetry": "B2g", "area_percent_of_strongest": null, "kinetic_energy_and_motion": "Y 95%"}, {"frequency_cm-1": 264, "symmetry": "B1g", "area_percent_of_strongest": null, "kinetic_energy_and_motion": "O 79%, Y 21%"}, {"frequency_cm-1": 279, "symmetry": "Ag", "area_percent_of_strongest": null, "kinetic_energy_and_motion": "O 77%, Y 23%"}, {"frequency_cm-1": 315, "symmetry": "B2g", "area_percent_of_strongest": null, "kinetic_energy_and_motion": "O 95%"}, {"frequency_cm-1": 329, "symmetry": "B3g", "area_percent_of_strongest": null, "kinetic_energy_and_motion": "O 92%"}, {"frequency_cm-1": 339, "symmetry": "Ag", "area_percent_of_strongest": null, "kinetic_energy_and_motion": "O 99%"}, {"frequency_cm-1": 381, "symmetry": "B2g", "area_percent_of_strongest": null, "kinetic_energy_and_motion": "O 97%"}, {"frequency_cm-1": 404, "symmetry": "B1g", "area_percent_of_strongest": null, "kinetic_energy_and_motion": "O 88%"}, {"frequency_cm-1": 421, "symmetry": "Ag", "area_percent_of_strongest": null, "kinetic_energy_and_motion": "O 96%"}, {"frequency_cm-1": 476, "symmetry": "B3g", "area_percent_of_strongest": null, "kinetic_energy_and_motion": "O 100%"}, {"frequency_cm-1": 486, "symmetry": "Ag", "area_percent_of_strongest": null, "kinetic_energy_and_motion": "O 100%"}, {"frequency_cm-1": 495, "symmetry": "B2g", "area_percent_of_strongest": null, "kinetic_energy_and_motion": "O 98%"}, {"frequency_cm-1": 540, "symmetry": "B2g", "area_percent_of_strongest": null, "kinetic_energy_and_motion": "O 100%"}, {"frequency_cm-1": 556, "symmetry": "B1g", "area_percent_of_strongest": null, "kinetic_energy_and_motion": "O 100%; stretches Cr–O"}, {"frequency_cm-1": 564, "symmetry": "Ag", "area_percent_of_strongest": null, "kinetic_energy_and_motion": "O 100%; stretches Cr–O"}, {"frequency_cm-1": 567, "symmetry": "B3g", "area_percent_of_strongest": null, "kinetic_energy_and_motion": "O 100%; stretches Cr–O"}, {"frequency_cm-1": 678, "symmetry": "B1g", "area_percent_of_strongest": null, "kinetic_energy_and_motion": "O 98%; stretches Cr–O"}, {"frequency_cm-1": 684, "symmetry": "B2g", "area_percent_of_strongest": null, "kinetic_energy_and_motion": "O 100%; stretches Cr–O"}, {"frequency_cm-1": 704, "symmetry": "B3g", "area_percent_of_strongest": null, "kinetic_energy_and_motion": "O 100%; stretches Cr–O"}], "optical_modes_by_where_symmetry_allows_them": {"Raman": "7Ag + 5B1g + 7B2g + 5B3g", "infrared": "9B1u + 7B2u + 9B3u", "neither Raman nor infrared": "8Au"}, "mean_electronic_permittivity_in_PBEsol": null}, "structure": {"cell": {"a": 5.532, "b": 7.548, "c": 5.246}, "sites": [["Y", "4c", 0.0671, 0.25, 0.4822], ["Cr", "4a", 0, 0, 0], ["O", "4c", 0.4638, 0.25, 0.6065], ["O", "8d", 0.1984, 0.5545, 0.6937]], "relaxed_in": "r²SCAN+U (U = 1 eV on Cr)", "starting_structure": "a calculated one from the Materials Project"}, "ground_state": {"method": "r²SCAN+U", "program": "dft", "energy_above_hull_meV_per_atom": 0, "magnetic_order": "antiferromagnetic"}, "notes_on_the_results": {"notes": ["This crystal's measured lines, matched by symmetry and order, are from Weber et al. (arXiv:1112.3618; at 300 K).", "By the unsettled areas, the line of largest area, at 339 cm⁻¹ and of symmetry Ag, has an efficiency of 328 × 10⁻⁹ per cm and steradian, and 22% of the area of all the lines. Together, they have 1493 × 10⁻⁹ per cm and steradian.", "The line at 486 cm⁻¹ is 79% as strong as the strongest, so the calculation's error could make them change places.", "In the vibration at 339 cm⁻¹, with the largest move of an atom taken as 0.1 Å, the first-order changes of length include 0.00 to +0.02 Å for Cr–O (1.98 to 2.00 Å long) and −0.08 to +0.01 Å for Y–O (2.23 to 2.65 Å long, and changing most at 2.29).", "For the three strongest lines by the unsettled areas, the sites with at least 15% of the kinetic energy are: O1 (88%) in the Ag line at 339 cm⁻¹; O1 (58%) and O2 (41%) in the Ag line at 486 cm⁻¹; O2 (50%) and O1 (49%) in the B2g line at 495 cm⁻¹. An element's sites are numbered in the structure's order.", "With a least direct gap of only 1.39 eV in PBEsol, the Raman strengths are rough, and in our test a gap of 1.2 eV gave ZnO the wrong strongest line. They grow fast as a gap narrows, so any error in the gap shows in them, and a laser of 2.33 eV that is near the real gap, or above it, gives other strengths, by resonance.", "A separate calculation of its harmonic spectrum, by frozen waves, found no imaginary mode at its own wavevectors."]}, "run_times": {"this_property": ["r²SCAN+U finite-difference Γ-point phonons with their ground state (20 atoms, 54 k-points, spin-polarised): 7.2 min on 16 vCPUs (AMD EPYC).", "PBEsol single point (20 atoms, 54 k-points, spin-polarised): 16 s on 4 vCPUs (AMD EPYC).", "PBEsol single point (20 atoms, 200 k-points, spin-polarised): 13 s on 16 vCPUs (AMD EPYC).", "PBEsol DFPT Raman tensors and χ⁽²⁾ with their ground state (20 atoms, 60 k-points, 144-point k-mesh for the field's response in a reduced basis, spin-polarised): 25 min on 16 vCPUs (AMD EPYC).", "PBEsol single point with band energies, 4 runs (20 atoms, 200 k-points, spin-polarised): from 13 s (bands at 15 k-points) to 21 s (bands at 48 k-points) on 16 vCPUs (AMD EPYC), summing to 68 s.", "Together these used 9.0 vCPU-hours."]}}